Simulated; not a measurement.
{"step": "MoO(NH2)(OH)* → MoO2(NH2)* + H*", "face": "β-Mo₂N(001)", "about": "Part of a network of reactions for the thermal atomic layer deposition of Mo2N on itself. The slab was cut from the crystal at rev-vdW-DF2's lattice (a = 4.244, c = 7.987 Å), and is 10.3 Å thick, with its lowest 67% of atoms held and Mo and N outermost. In rev-vdW-DF2 it had the lowest surface energy of 12 endings with the film's own formula, of 8 low-index faces that aren't polar, each in its smallest cell. In rev-vdW-DF2's tests of this slab with Cl, CO and an adatom, a finer k-mesh than the energies' moved an energy of adsorption by up to 0.03 eV (1.3%), a wider cell (where the site was the same) by 0.01 eV (0.4%), and more held layers by 0.01 eV (0.6%), where the percentages are of those energies' mean size. In rev-vdW-DF2 3.5% of the bulk crystal's phonon modes are imaginary, down to 125i cm⁻¹, so it may distort, though this slab didn't. By that functional's static energies this ending would take up more N wherever the film is stable, so a lone fragment here binds to a face that would probably be partly covered. Vibrations are taken on a rigid slab, so by the reduced mass the stretch of a bond to one of its N, other than H's, can be a quarter or more too low. The film is taken to be this form of the crystal, though it may grow in another, or be amorphous.", "method": "Plane-wave PAW DFT in our DFT code. rev-vdW-DF2 made the structures and vibrations, from starts that learned potentials proposed, and r²SCAN+rVV10, optB88-vdW and RPBE are single points on those structures. optB88-vdW is close kin to rev-vdW-DF2, so their agreement shows little, and RPBE has no dispersion, so it binds large fragments too weakly. A star marks what is adsorbed. Each fragment is alone in its cell on a clean face, where a film that grows is crowded and rough. Energies are electronic, with no zero-point energy unless they say so. The slab is Mo72N36, with its lowest 72 atoms held, in a cell of 1.08 nm² by 27.5 Å, with a dipole correction. Its k-mesh is 2×2 shifted for structures and 3×3 shifted for energies, which are extrapolated from a Gaussian smearing of 0.2 eV. Each energy had a search for lower electronic states. rev-vdW-DF2's also tested for a magnet, and the other methods have spin only where it found one. Wavenumbers are with the slab held still, so by the reduced mass the stretch of a bond to one of its atoms is too low, by up to about half where that atom is much the lighter. Reactants and products are each at their lowest found, and apart, from runs that aren't among those timed here. Atoms count as bonded within 1.22 times the sum of their covalent radii plus 0.1 Å, and hollows of different stacking aren't told apart.", "search": "The learned potential PET-MAD began 18 scans and 40 guesses with the bonds half made, and refined the lowest, which it also tried at 24 other places. Another learned potential climbed from 32 copies of the lowest tops. DFT tried 3 of the lowest paths, and a lower one may exist. Moves between sites and conformers are taken to be faster than the step. One calculator jumped between all these structures, which is the likely cause of any warning on its trajectory's energy.", "known_errors": ["Against 15 barriers of small molecules on Ru, Rh, Ir and NiAl, derived from measurements (three are those of functionals that match molecular beams, one of them RPBE), the mean absolute error was 0.41 eV (46% of the mean size) in rev-vdW-DF2, 0.50 (55%) in r²SCAN+rVV10, 0.35 (39%) in optB88-vdW and 0.16 (18%) in RPBE. On average rev-vdW-DF2 put the 7 from the gas 0.56 eV (77%) too low, the 5 splittings on the surface 0.29 eV (31%) too low and the 3 recombinations 0.28 eV (22%) too high. In rev-vdW-DF2, 29 differences between them of over 0.2 eV (0.87 on average) were 58% off, and 86% had the right sign. So rev-vdW-DF2 missed our pass mark (0.2 eV and 25%, with differences under 50% off and 85% right in sign). RPBE met it. Trends between faces are barely tested. No measured case had a halogen, a precursor or a large ligand, or was on Mo or a silicide.", "In all 26 whole reactions that were checked against tabulated enthalpies (of metal halides, carbonyls and RuO₄), all four methods put the way from the gaseous precursor to the film too far uphill, by a mean 1.6 to 1.9 eV a molecule (47% to 57% of the mean size). Their spread doesn't show this error, and how it's shared among the steps is unknown.", "A random 162 steps were searched again on PET-MAD alone, about three times as hard and from another seed. In rev-vdW-DF2 its top was over 0.1 eV lower (about 14% of a typical barrier) in 24, and that much higher in 11. Only 10 of the lower ones were converged saddles that lead to the products, and those were at most 0.5 eV lower.", "As a test of the program alone, VASP made r²SCAN+rVV10 single points on the same structures for 1099 steps of smaller fragments without spin. Its barriers differed from our DFT code's by a mean 0.004 eV (0.6% of their mean size), and by at most 0.03."], "outcome": "The top is a saddle that was converged on DFT's forces, with a negative curvature along its mode. DFT relaxations from its two sides gave the structures before and after it. Those could stop at 0.05 eV/Å, so either may be a shelf and no true minimum.", "top_above_the_reactants_eV": {"rev-vdW-DF2": 0.95, "r²SCAN+rVV10": 1.08, "optB88-vdW": 0.96, "RPBE": 0.9, "range": "0.18 eV, 19% of their mean size (0.13 eV without RPBE)"}, "reaction_energy_eV": {"rev-vdW-DF2": -0.62, "r²SCAN+rVV10": -0.52, "optB88-vdW": -0.61, "RPBE": -0.63, "range": "0.11 eV, 18% of their mean size (0.10 eV without RPBE)", "signs": "agree"}, "rates": {"about": "By transition-state theory, at kT/h over the highest in free energy of the top and the two sides, with no tunnelling, diffusion or count of equivalent paths. Where two fragments meet, a constant is per site, and is to be multiplied by both coverages. The adsorbate's atoms vibrate harmonically on a rigid slab, with imaginary modes and those under 50 cm⁻¹ raised to that, which understates the entropy of what is loosely bound.", "°C": [200, 300, 400], "forward": {"rev-vdW-DF2_zero_point_change_to_the_top_eV": -0.14, "rev-vdW-DF2_prefactor_over_the_top_at_300_°C_per_s": "6.7e+12", "log10_rate_constant_per_s": {"rev-vdW-DF2": [4.2, 5.7, 6.8], "r²SCAN+rVV10": [2.8, 4.6, 5.8], "optB88-vdW": [4.1, 5.6, 6.7], "RPBE": [4.7, 6.1, 7.2], "range": [1.9, 1.5, 1.4], "range_without_RPBE": [1.4, 1.1, 1.0]}}, "backward": {"rev-vdW-DF2_zero_point_change_to_the_top_eV": 0.02, "rev-vdW-DF2_prefactor_over_the_top_at_300_°C_per_s": "5.9e+12", "log10_rate_constant_per_s": {"rev-vdW-DF2": [-4.1, -1.1, 0.9], "r²SCAN+rVV10": [-4.5, -1.4, 0.7], "optB88-vdW": [-4.2, -1.2, 0.9], "RPBE": [-3.8, -0.9, 1.1], "range": [0.7, 0.5, 0.4], "range_without_RPBE": [0.4, 0.3, 0.2]}}}, "in_rev-vdW-DF2": {"apart": {"MoO(NH2)(OH)*": "Mo to 4 Mo; N to 1 Mo; O to 1 Mo (×2)", "MoO2(NH2)*": "Mo to 4 Mo; N to 1 Mo; O to 1 Mo (×2)", "H*": "H to 4 Mo"}, "along_the_path": {"before": {"eV_against_the_top_on_the_structures_mesh": -0.76, "parting_O5–H6_Å": 0.98, "bonded": "Mo to 4 Mo; N to 1 Mo; O to 1 Mo (×2)"}, "top": {"eV_against_the_top_on_the_structures_mesh": 0.0, "parting_O5–H6_Å": 1.3, "bonded": "Mo to 4 Mo; N to 1 Mo; O to 1 Mo (×2); H to 1 N"}, "after": {"eV_against_the_top_on_the_structures_mesh": -0.69, "parting_O5–H6_Å": 2.21, "bonded": "Mo to 4 Mo; N to 1 Mo; O to 1 Mo (×2); H to 1 N"}}, "at_the_top": {"bonds_to_the_slab_Å": {"Mo1–Mo(s)": [2.71, 2.75, 2.84, 2.9], "N2–Mo(s)": [2.17], "O5–Mo(s)": [2.18], "H6–N(s)": [1.26], "O7–Mo(s)": [2.01]}, "own_bonds_Å": {"Mo1–N2": 2.12, "N2–H3": 1.03, "N2–H4": 1.02, "Mo1–O5": 1.9, "Mo1–O7": 1.83}, "bader_charge_e": -0.66, "bader_charges_e": {"Mo1": 1.32, "N2": -1.2, "H3": 0.36, "H4": 0.36, "O5": -1.09, "H6": 0.51, "O7": -0.93}, "work_function_eV": {"clean": 4.15, "with_it": 4.0}, "d_band_centre_of_the_bonded_atoms_when_clean_eV": -0.3, "largest_move_of_a_slab_atom_Å": 0.16, "wavenumbers_cm-1": "1381i 114 126 159 193 242 279 374 419 437 515 603 679 685 720 748 932 1327 1485 3342 3434", "structure_Å": "Mo1 0.00 0.00 1.67; N2 -1.27 1.67 1.98; H3 -2.11 1.46 2.54; H4 -0.87 2.55 2.32; O5 1.67 -0.89 1.89; H6 2.58 -0.24 1.22; O7 -1.38 -1.20 1.77; Mo(s) -1.49 -1.30 -0.23; Mo(s) 1.44 1.60 -0.27; Mo(s) -1.41 1.62 -0.18; Mo(s) 1.39 -1.38 -0.22; N(s) 3.09 0.17 0.14"}}, "run_times": ["a search for a fragment's poses with the learned potential PET-MAD (115 atoms): 1,045 s on 16 vCPUs (AMD EPYC).", "a search for a step's saddles with the learned potential PET-MAD (115 atoms): 1,514 s on 16 vCPUs (AMD EPYC).", "rev-vdW-DF2 search for a saddle and its ends in our DFT code, with the learned potential PET-MAD choosing the steps (115 atoms): 2,337 s on 16 vCPUs (Intel Xeon).", "rev-vdW-DF2 relaxation of a slab in our DFT code (108 atoms): 56 s on 16 vCPUs (AMD EPYC).", "rev-vdW-DF2 single point on a slab in our DFT code, with a search for lower electronic states, 3 runs (108 to 115 atoms): 31 to 1,773 s each on 16 vCPUs (AMD EPYC, Intel Xeon).", "r²SCAN+rVV10 single point on a slab in our DFT code, with a search for lower electronic states, 2 runs (108 to 115 atoms): 227 to 279 s each on 16 vCPUs (AMD EPYC).", "optB88-vdW single point on a slab in our DFT code, with a search for lower electronic states, 2 runs (108 to 115 atoms): 95 to 294 s each on 16 vCPUs (Intel Xeon).", "RPBE single point on a slab in our DFT code, with a search for lower electronic states, 2 runs (108 to 115 atoms): 73 to 122 s each on 16 vCPUs (AMD EPYC, Intel Xeon).", "searches for saddles and their ends with a learned potential, and not DFT (115 atoms): 28 s on one shared H100.", "rev-vdW-DF2 force constants of an adsorbate by finite differences in our DFT code, 2 runs (115 atoms): 455 to 1,028 s each on 16 vCPUs (Intel Xeon)."]}